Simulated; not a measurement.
{"formula": "Zr8C3N3S2", "space_group": "P-3m1", "property": "orbital make-up of the electronic states", "method": {"name": "r²SCAN, with Löwdin's projections of the states", "program": "our DFT code", "known_error": "In our tests on 61 crystals, our DFT code and VASP agreed within 0.05 eV on a centre and 1 point on a share nine times in ten, but another choice of orbitals often changes a share by 10 to 60% of itself, and typically moves a centre by 0.1 eV, or by 0.3 for an early metal's d and 0.7 for a metal's p."}, "notes": ["Our DFT code projects the states on free atoms' orbitals, made orthogonal by Löwdin's method, and our own script averages over energy, so counts and shares are approximate.", "A shell's centre is the mean energy of the middle 80% of its filled states, over all its element's atoms, and its marks are the means around their 10% and 90% points. Its count includes its share of the bonds, so a formally empty shell has one too.", "What a shell has below the lowest energy that is counted, as in the 2s bands of N, O and F, is left out, so its count can be short.", "Energies are from the Fermi level, and states are counted down to −12 eV. A shell may have gaps between its marks, so its centre is a mean and needn't be a level. Weight in a distant band can pull a mark far out, and the centre too.", "Densities of states are of both spins, and are converged to about 5%, except beside narrow peaks and in dips. Those at the Fermi level are averaged over about 0.1 eV, so beside a steep edge they take in its tail.", "The rest of the states lies in shells that aren't named, such as most elements' outer s, or in no orbital, as between the atoms. Most metals' empty p shells aren't projected on, so their neighbours' counts and shares take in part of that weight."], "values": {"filled_shells": {"Zr 4d": {"electrons_per_atom": 2.7, "centre_eV": -3.78, "lower_mark_eV": -7.6, "upper_mark_eV": -0.8}, "C 2p": {"electrons_per_atom": 3.3, "centre_eV": -3.41, "lower_mark_eV": -4.9, "upper_mark_eV": -2.3}, "N 2p": {"electrons_per_atom": 4.1, "centre_eV": -5.32, "lower_mark_eV": -6.7, "upper_mark_eV": -3.8}, "S 3p": {"electrons_per_atom": 4.6, "centre_eV": -5.4, "lower_mark_eV": -7.0, "upper_mark_eV": -3.4}}, "states_at_the_fermi_level_per_eV_per_atom": 0.27, "mean_states_per_eV_per_atom_in_ranges_from_the_fermi_level": {"−1.5 to 0 eV": 0.22, "−0.3 to 0 eV": 0.21, "0 to 0.3 eV": 0.37, "0 to 1.5 eV": 0.42}, "shares_at_the_fermi_level_percent": {"Zr 4d": 82, "C 2p": 7, "N 2p": 4, "S 3p": 2, "the rest": 5}, "states_at_the_fermi_level_per_eV_per_atom_of_its_element": {"Zr 4d": 0.43, "C 2p": 0.097, "N 2p": 0.063, "S 3p": 0.05}}, "structure": {"cell": {"a": 3.353, "c": 22.795}, "sites": [["Zr", "2c", 0, 0, 0.172], ["Zr", "2c", 0, 0, 0.3343], ["Zr", "2d", "1/3", "2/3", 0.0574], ["Zr", "2d", "1/3", "2/3", 0.4412], ["C", "1a", 0, 0, 0], ["C", "2d", "1/3", "2/3", 0.8788], ["N", "1b", 0, 0, 0.5], ["N", "2d", "1/3", "2/3", 0.6116], ["S", "2d", "1/3", "2/3", 0.2544]], "relaxed_in": "r²SCAN", "starting_structure": "a calculated one from the Open Quantum Materials Database"}, "ground_state": {"method": "r²SCAN", "program": "our DFT code", "energy_above_hull_meV_per_atom": 82, "magnetic_order": "none"}, "notes_on_the_results": {"notes": ["Within 1.5 eV of the Fermi level the density of states, per eV and atom and averaged over about 0.1 eV, is highest (0.52) at the upper end of that range. Within 1.5 eV of the Fermi level it is lowest (0.18) at −0.25 eV."]}, "run_times": {"this_property": ["Our DFT code, r²SCAN single point with density of states (16 atoms, 432 k-points, 1,587-point k-mesh for the density of states): 24 s on 16 vCPUs (AMD EPYC)."]}}